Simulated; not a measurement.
{"formula": "EuRhSi3", "space_group": "I4mm", "property": "electric field gradients and quadrupole couplings", "method": {"name": "r²SCAN", "program": "dft", "known_error": "In our tests on 74 crystals, none a known magnet or with a U, 83 quadrupole couplings lay typically 10% from the measured ones, but small ones can be far off, and in four salts with nearly degenerate d orbitals Fe's Mössbauer splittings were mostly 1.6 to 3 times too large."}, "notes": ["The gradients are for atoms at rest. Vzz is the tensor's principal value of largest size. A coupling is the size of eQVzz/h, for the isotope's tabulated quadrupole moment Q (Stone, IAEA, INDC(NDS)-0833, 2021). A site's number counts its element's sites in the structure's order.", "Spin–orbit coupling is left out, which can move the gradients at and beside Eu. In our tests it moved some heavy elements' by next to nothing, and Bi's in Bi₂Se₃ by over half.", "We haven't compared a gradient at Eu with measurement, so the known error doesn't cover it.", "The gradients are those of the magnetic state, whose order, uneven filling of the orbitals or slight distortion can give a site a gradient or an asymmetry that the structure's symmetry forbids. Where it makes a site's atoms differ, the largest is given. An NQR line leaves out the hyperfine field of that order, which would split it.", "The remaining notes are on the crystal's structure and ground state.", "r²SCAN puts Eu's filled 4f levels too high, which narrows the gap of a compound of divalent Eu or closes it, and its volume can be 5% too small. It also binds trivalent Eu too weakly, by about 0.6 eV for each Eu atom beyond its usual error, in our test against measurement.", "r²SCAN can choose the wrong magnetic order in a metal."], "caution": "Some of these results are doubtful; see the notes after them.", "structure": {"cell": {"a": 4.2, "c": 9.883}, "sites": [["Eu", "2a", 0, 0, 0], ["Rh", "2a", 0, 0, 0.347], ["Si", "2a", 0, 0, 0.5869], ["Si", "4b", 0, 0.5, 0.2382]], "relaxed_in": "r²SCAN", "starting_structure": "a calculated one from the Materials Project"}, "values": {"sites": {"Eu": {"Vzz_1e21_V_per_m2": 3.86, "asymmetry": 0.0, "Vzz_axis": "along c (towards a neighbouring Rh)", "isotope": "151Eu", "quadrupole_coupling_size_MHz": 84.3, "highest_NQR_line_MHz": 25.3}, "Rh": {"Vzz_1e21_V_per_m2": -3.08, "asymmetry": 0.0}, "Si1": {"Vzz_1e21_V_per_m2": -3.27, "asymmetry": 0.0}, "Si2": {"Vzz_1e21_V_per_m2": 5.59, "asymmetry": 0.14}}}, "ground_state": {"method": "r²SCAN", "program": "dft", "energy_above_hull_meV_per_atom": 0, "magnetic_order": "antiferromagnetic"}, "notes_on_the_results": {"notes": ["At Rh, Si1 and Si2, a coarser mesh of k-points may change the gradient by up to a quarter, or by 0.04 × 10²¹ V/m² where it is small."]}, "run_times": {"this_property": ["r²SCAN single point with electric field gradients, 2 runs (10 atoms, spin-polarised): 56 s (1,152 k-points) and 88 s (2,250 k-points) on 16 vCPUs (AMD EPYC)."]}}